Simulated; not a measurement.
{"formula": "TlAgSO4", "space_group": "P6_3", "property": "effective masses", "method": {"name": "r²SCAN without spin–orbit coupling or phonons, as the bare bands' conductivity masses, averaged over each edge's carriers at 300 K", "program": "The DFT code and BoltzTraP2 26.3.1"}, "notes": ["A carrier's mass is the harmonic mean over directions.", "The distance to the next band is the least at one k-point, among the states within 0.1 eV of the edge.", "Spin–orbit coupling on its heavy atoms can change the masses markedly.", "Values are capped at 50 mₑ. A heavier mass is only rough, and the interpolation's noise can make it far too light.", "The remaining notes are on the crystal's structure and ground state.", "r²SCAN puts Cu's and Ag's filled d levels too high, so such a compound's gap is typically 0.8 to 1.5 eV too narrow, and can close.", "With spin–orbit coupling a gap in r²SCAN is usually too narrow, so it needn't be nearer the real one than the gap without."], "caution": "Some of these results are doubtful; see the notes after them.", "values": {"electron_mass_mₑ": 0.97, "electron_masses_by_direction_mₑ": {"in the ab plane": 0.99, "along c": 0.92}, "electron_density_of_states_mass_mₑ": 2.0, "effective_density_of_conduction_states_at_300_K_per_cm3": 7.2e+19, "conduction_bottom_at": "M", "distance_to_the_next_conduction_band_eV": 0.83, "hole_mass_mₑ": 3.9, "hole_masses_by_direction_mₑ": {"in the ab plane": 2.6, "along c": "over 50"}, "hole_density_of_states_mass_mₑ": 14, "effective_density_of_valence_states_at_300_K_per_cm3": 1.4e+21, "valence_top_at": "M", "distance_to_the_next_valence_band_eV": 0.0}, "structure": {"cell": {"a": 5.496, "c": 9.137}, "sites": [["Tl", "2a", 0, 0, 0], ["Ag", "2b", "1/3", "2/3", 0.2276], ["S", "2b", "1/3", "2/3", 0.7982], ["O", "2b", "1/3", "2/3", 0.9596], ["O", "6c", 0.1098, 0.7213, 0.743]], "relaxed_in": "r²SCAN", "starting_structure": "a calculated one, made by putting other elements into a structure from the Materials Project or the Crystallography Open Database and relaxing it with the learned potential PET-OMat"}, "ground_state": {"method": "r²SCAN", "program": "dft", "energy_above_hull_meV_per_atom": 19, "magnetic_order": "none"}, "notes_on_the_results": {"notes": ["Holes, whose edge lies at M: 2.61 mₑ in the ab plane and 180 along c, with a harmonic mean of 3.89. Their density-of-states mass, with all bands and valleys, is 14.4 mₑ. Two bands meet at the edge, to within 5 meV."], "on_the_method": {"known_error": "We have no test on bands as narrow as its holes', whose masses depend strongly on the functional, and whose real carriers often hop as small polarons."}}, "run_times": {"this_property": ["r²SCAN single point with band energies (14 atoms, 75 k-points, bands at 36 k-points): 27 s on 4 vCPUs (Intel Xeon).", "r²SCAN single point with band energies, 4 runs (14 atoms, 75 k-points): from 7 s (bands at 144 k-points) to 46 s (bands at 320 k-points) on 16 vCPUs, summing to 1.7 min.", "BoltzTraP2, band interpolation and Boltzmann transport (14 atoms, 6 bands, 364 irreducible k-points): 8 s on 4 vCPUs (Intel Xeon).", "Together these used 29 vCPU-minutes."]}}